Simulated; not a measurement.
{"formula": "SrCr2O4", "space_group": "Pmmn", "property": "Bader charges", "method": {"name": "r²SCAN+U (U = 1 eV on Cr), with Bader's analysis of the density", "program": "our DFT code", "known_error": "In our tests on over 100 crystals, our DFT code's and VASP's mean charges of an element differed by 0.01 e in the median, and by about 0.3 e at most, in perchlorates, where our DFT code's match a calculation with all the electrons."}, "notes": ["A Bader charge is not an oxidation state: in a salt it's usually smaller, and in an alloy it also counts how the atoms share the space.", "Our own script averages the atoms' charges, and gives any maximum of the density on a bond between two like atoms of a non-metal or metalloid to those atoms.", "The remaining notes are on the crystal's structure and ground state.", "In our tests on oxides, the gap in r²SCAN with a U missed measured ones by 0.5 eV on average, and was about as often too wide as too narrow.", "r²SCAN+U can choose the wrong magnetic order, or give one to a crystal that really has none."], "caution": "The crystal's structure or ground state is in some doubt; see the notes after the results.", "structure": {"origin_choice": 2, "cell": {"a": 5.88, "b": 11.648, "c": 5.133}, "sites": [["Sr", "2a", 0.25, 0.25, 0.1387], ["Sr", "2b", 0.25, 0.75, 0.4557], ["Cr", "4c", 0, 0, 0], ["Cr", "4e", 0.25, 0.0068, 0.5036], ["O", "4e", 0.25, 0.0915, 0.8346], ["O", "4e", 0.25, 0.5849, 0.1731], ["O", "8g", 0.003, 0.594, 0.6662]], "relaxed_in": "r²SCAN+U (U = 1 eV on Cr)", "starting_structure": "a measured one from the Crystallography Open Database"}, "values": {"mean_charges_e": {"Sr": 1.62, "Cr": 1.82, "O": -1.32}, "mean_basin_volumes_Å3": {"Sr": 18.1, "Cr": 7.7, "O": 13.6}}, "ground_state": {"method": "r²SCAN+U", "program": "our DFT code", "energy_above_hull_meV_per_atom": 0, "magnetic_order": "antiferromagnetic"}, "notes_on_the_results": {"notes": ["The remaining notes are on the crystal's structure and ground state.", "In its magnetic order, a distortion shifts atoms by up to 0.04 Å, which is averaged out in the structure that is given."]}, "run_times": {"this_property": ["Our DFT code, r²SCAN+U single point with Bader charges (28 atoms, 120 k-points, spin-polarised): 78 s on 16 vCPUs (AMD EPYC)."]}}